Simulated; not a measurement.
{"formula": "CaFe2O4", "space_group": "Cmcm", "property": "band gap and magnetic moments under pressure", "method": {"name": "r²SCAN+U (U = 2.5 eV on Fe), from cells of slightly less and more volume with the shape and atoms relaxed, at 0 K", "program": "dft", "known_error": "In our tests of r²SCAN on nine mostly stiff crystals without moments, the gap's dE/d ln V was on average 1.0 eV from the measured one and its dE/dP 7 meV per GPa, though a soft crystal's error per GPa can be many times that, and those tests say nothing of a magnet's slopes."}, "notes": ["The remaining notes are on the crystal's structure and ground state.", "In our tests on oxides, the gap in r²SCAN with a U missed measured ones by 0.5 eV on average, and was about as often too wide as too narrow.", "r²SCAN+U can choose the wrong magnetic order, or give one to a crystal that really has none."], "caution": "Some of these results are doubtful; see the notes after them.", "values": {"gap_slope_with_pressure_meV_per_GPa": -6.3, "gap_slope_with_log_volume_eV": 1.13, "least_direct_gap_slope_with_log_volume_eV": 0.97, "log_moment_slope_with_log_volume": 0.1, "hydrostatic_bulk_modulus_GPa": 178}, "measured": ["Measured on Ca(FeO2)2 (Pnma): bulk modulus 181 GPa (synchrotron powder diffraction in a diamond anvil cell).", "Measured on Ca(FeO2)2 (Pnma): bulk modulus 159 GPa (single crystal, single-crystal X-ray diffraction under pressure)."], "structure": {"cell": {"a": 3.035, "b": 9.882, "c": 10.001}, "sites": [["Ca", "4c", 0, 0.1116, 0.25], ["Fe", "8f", 0, 0.3653, 0.0719], ["O", "4a", 0, 0, 0], ["O", "4c", 0, 0.439, 0.25], ["O", "8f", 0, 0.2678, 0.6075]], "relaxed_in": "r²SCAN+U (U = 2.5 eV on Fe)", "starting_structure": "a calculated one from the Materials Project"}, "ground_state": {"method": "r²SCAN+U", "program": "dft", "energy_above_hull_meV_per_atom": 21, "band_gap_eV": 2.09, "magnetic_order": "antiferromagnetic"}, "notes_on_the_results": {"notes": ["With 2% less and more volume (steps of 0.02 in ln V), and the shape and atoms relaxed, in the same magnetic order, the pressure changes by +3.73 and −3.41 GPa, which is a bulk modulus of 178 GPa. Each 1% of volume changes a by 0.34%, b by 0.34% and c by 0.32%.", "The r²SCAN+U gap changes by −24 meV when squeezed and by +21 meV when stretched, so dE/d ln V is 1.13 eV and dE/dP is −6.3 meV per GPa.", "The least direct gap changes by −21 meV when squeezed and by +18 meV when stretched, so its dE/d ln V is 0.97 eV and its dE/dP is −5.4 meV per GPa.", "The integral of the spin density's size, which is 1.27 μB per atom, changes by −0.20% when squeezed and by +0.20% when stretched, so d ln m/d ln V is 0.10.", "A slope of under 1 eV in the volume is within the method's error, so even its sign is unsure.", "The remaining notes are on the crystal's structure and ground state.", "The crystal lies 21 meV per atom above another structure of this formula, one from the Materials Project in space group Pnma.", "In its magnetic order, a distortion shifts atoms by up to 0.02 Å, which is averaged out in the structure that is given."]}, "run_times": {"this_property": ["r²SCAN+U relaxation in a fixed cell, 7 runs (28 atoms, 126 k-points, spin-polarised): from 32 s (1 step) to 1.8 min (4 steps) on 16 vCPUs (Intel Xeon), summing to 8.8 min.", "r²SCAN+U single point with band energies, 3 runs (28 atoms, 126 k-points, bands at 50 k-points, spin-polarised): 23 to 51 s each on 16 vCPUs, summing to 1.9 min.", "Together these used 2.8 vCPU-hours."]}}